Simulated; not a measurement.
{"formula": "Pb2UO5", "space_group": "C2/c", "property": "spin–orbit splittings at the band edges", "method": {"name": "r²SCAN with spin–orbit coupling", "program": "dft", "known_error": "In our tests on 11 semiconductors with no atom heavier than tellurium, r²SCAN's split-off energies were typically 5% under the measured ones (in Carrier and Wei, arXiv:cond-mat/0403409), while its gaps are usually too narrow, and its spin splittings have had only one test against measurement (Sakano et al., arXiv:1205.3005)."}, "notes": ["The bands, and so the gap, were made self-consistent with spin–orbit coupling, with no atom moved.", "The crystal has an inversion, which with time reversal keeps every level twofold, so no band's spins are split.", "Coordinates of k are in the reciprocal axes of the conventional cell.", "The remaining notes are on the crystal's structure and ground state.", "Where empty 5f levels set the gap, that in r²SCAN can be far narrower than a hybrid functional's, and we haven't tested it against measurement.", "With spin–orbit coupling a gap in r²SCAN is usually too narrow, so it needn't be nearer the real one than the gap without."], "caution": "The crystal's structure or ground state is in some doubt; see the notes after the results.", "structure": {"cell": {"a": 11.594, "b": 5.912, "c": 8.445, "beta": 112.44}, "sites": [["Pb", "8f", 0.1727, 0.4909, 0.3303], ["U", "4a", 0, 0, 0], ["O", "4e", 0, 0.0611, 0.25], ["O", "8f", 0.1403, 0.2279, 0.0526], ["O", "8f", 0.1448, 0.2375, 0.5968]], "relaxed_in": "r²SCAN", "starting_structure": "a calculated one from the Alexandria database"}, "values": {"r²SCAN_gap_without_the_coupling_eV": 1.84, "r²SCAN_gap_with_the_coupling_eV": 1.62, "valence_top_at": "near k = (0.17, 0, −0.5)", "conduction_bottom_at": "near k = (0.67, 0, 0)", "valence_spin_splitting_meV": 0, "valence_spin_splitting_coefficient_α_eV_Å": 0, "conduction_spin_splitting_meV": 0, "conduction_spin_splitting_coefficient_α_eV_Å": 0}, "ground_state": {"method": "r²SCAN", "program": "dft", "energy_above_hull_meV_per_atom": 17, "magnetic_order": "none"}, "notes_on_the_results": {"notes": ["Without the coupling, neither edge is a threefold level that lies clear of the other bands, so no split-off energy is given.", "The remaining notes are on the crystal's structure and ground state.", "The crystal's relaxation moved far from the starting structure.", "Started from a learned potential's guess instead, DFT relaxes the crystal into another form, with space group C2/c and 17.11 Å³ per atom, which is 5 meV per atom lower."]}, "run_times": {"this_property": ["r²SCAN+SOC single point with band energies (16 atoms, 45 k-points, with a search for the band edges over many further k-points): 32 s on 16 vCPUs (Intel Xeon)."]}}